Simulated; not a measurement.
{"formula": "Y4PBr6", "space_group": "Pbam", "property": "relaxed structure and formation energy", "method": {"name": "r²SCAN+rVV10", "program": "dft"}, "notes": ["A learned potential took the relaxation's first steps, and DFT finished it. No distortion of lower symmetry was looked for, except any that an order of spins or orbitals brings, so the crystal may be unstable against one.", "The hull is built from a list of measured and predicted phases of these elements, in the same method. Most of those were relaxed by a learned potential and then loosely by DFT, which in a few left the potential's cell as it was.", "In our tests the cohesive energies of 22 transition metals missed by 0.4 eV per atom on average, and a compound carries its elements' errors in proportion.", "The states at the Fermi level are averaged over about 0.1 eV.", "A label such as Y1 counts that element's sites, in the structure's order.", "Our list of phases has no other structure of this formula, so none was compared."], "structure": {"cell": {"a": 12.931, "b": 13.697, "c": 3.985}, "sites": [["Y", "4g", 0.1202, 0.1563, 0], ["Y", "4h", 0.1144, 0.9215, 0.5], ["P", "2a", 0, 0, 0], ["Br", "4g", 0.2531, 0.8345, 0], ["Br", "4h", 0.0039, 0.2603, 0.5], ["Br", "4h", 0.2392, 0.5846, 0.5]], "relaxed_in": "r²SCAN+rVV10", "before_relaxation": {"source": "a guess, made by putting other elements into another crystal's structure, and relaxing or resizing it with learned potentials", "space_group": "Pbam", "cell": {"a": 13.037, "b": 13.726, "c": 4.032}, "sites": [["Y", "4g", 0.1227, 0.155, 0], ["Y", "4h", 0.1121, 0.9197, 0.5], ["P", "2a", 0, 0, 0], ["Br", "4g", 0.2456, 0.8306, 0], ["Br", "4h", 0.01, 0.2595, 0.5], ["Br", "4h", 0.2404, 0.5817, 0.5]]}}, "values": {"formation_energy_eV_per_atom": -1.982, "energy_above_hull_meV_per_atom": 2, "cohesive_energy_eV_per_atom": 4.69, "band_gap_eV": 0.0, "states_at_fermi_level_per_eV_per_atom": 0.18, "unenhanced_sommerfeld_coefficient_mJ_per_K2_per_mol_of_atoms": 0.41, "density_g_per_cm3": 4.07, "volume_Å3_per_atom": 32.09, "magnetic_order": "none", "dimensions_of_bonding": 3, "is_polar": false, "nearest_neighbours_Å": {"Y–P": 2.65, "Y–Br": 2.87}, "neighbours": {"Y1": "1 P at 2.65 Å and 5 Br (4 at 2.87 and 1 at 2.94 Å) [YPBr₅ octahedron, angles 83 to 95°]", "Y2": "2 P at 2.70 Å and 4 Br (1 at 2.92 and 3 at 2.93 Å) [YP₂Br₄ octahedron, angles 85 to 95°]", "P": "6 Y (2 at 2.65 and 4 at 2.70 Å)", "Br1": "3 Y (2 at 2.93 and 1 at 2.94 Å)", "Br2": "3 Y (2 at 2.87 and 1 at 2.92 Å)", "Br3": "3 Y (2 at 2.87 and 1 at 2.93 Å)"}, "shortest_distances_of_other_pairs_Å": {"Y–Y": 3.66}, "lowest_mixture_of_other_formulas": [{"formula": "YBr2", "space_group": "P6_3/mmc", "share_of_atoms": 0.545, "formation_energy_eV_per_atom": -1.941, "structure_is_by_analogy": true}, {"formula": "Y2PBr2", "space_group": "R-3m", "share_of_atoms": 0.455, "formation_energy_eV_per_atom": -2.035, "structure_is_from": "our own calculations"}], "energy_above_that_mixture_meV_per_atom": 2}, "notes_on_the_results": {"notes": ["Through its 1 P and 5 Br, Y1 shares edges with 6 Y, and corners with 3 Y (Y–P/Br–Y 133 to 180°). Through its 2 P and 4 Br, Y2 shares edges with 7 Y, and corners with 4 Y (Y–Br/P–Y 133 to 180°).", "The formation energy is relative to hcp Y (ferromagnetic in r²SCAN+rVV10, unlike the real metal; the moments lower that metal by about 40 meV per Y atom), black P (measured enthalpies usually start from red P or else from white P, which lies higher) and solid Br₂.", "No lower state came from starting with parallel or opposed spins."], "on_the_method": {"known_error": "On compounds with a large volume per atom in our tests, it missed measured formation enthalpies by 0.06 eV per atom and volumes by 1.7% on average. Its competing phases and elements may have used any of our builds. Put on one zero, their energies agreed within 0.13 meV per atom in nine of ten, but about one magnetic run in fifty ended in another state."}}, "run_times": {"relaxation_and_ground_state": ["The learned potential PET-MAD, first guess at the structure, which DFT may not use (22 atoms): 13 s on 4 vCPUs (AMD EPYC).", "r²SCAN+rVV10 single point, 2 runs (22 atoms): 14 s (32 k-points, light settings) and 40 s (12 k-points, spin-polarised) on 4 vCPUs (Intel Xeon).", "r²SCAN+rVV10 single point, 9 runs: from 7 s (22 atoms, 32 k-points, spin-polarised, light settings) to 1.9 min (44 atoms, 16 k-points, spin-polarised, light settings) on 16 vCPUs, summing to 5.0 min.", "r²SCAN+rVV10 relaxation (22 atoms, 81 k-points, 6 steps): 37 s on 16 vCPUs (Intel Xeon).", "r²SCAN+rVV10 single point with band energies (22 atoms, 90 k-points, bands at 97 k-points): 53 s on 16 vCPUs (Intel Xeon).", "Together these used 1.8 vCPU-hours."]}}